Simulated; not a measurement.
{"formula": "InGe6Te8", "space_group": "R-3", "property": "orbital make-up of the electronic states", "method": {"name": "r²SCAN+rVV10, with Löwdin's projections of the states", "program": "our DFT code", "known_error": "In our tests on 61 crystals, our DFT code and VASP agreed within 0.05 eV on a centre and 1 point on a share nine times in ten, but another choice of orbitals often changes a share by 10 to 60% of itself, and typically moves a centre by 0.1 eV, or by 0.3 for an early metal's d and 0.7 for a metal's p."}, "notes": ["Our DFT code projects the states on free atoms' orbitals, made orthogonal by Löwdin's method, and our own script averages over energy, so counts and shares are approximate.", "A shell's centre is the mean energy of the middle 80% of its filled states, over all its element's atoms, and its marks are the means around their 10% and 90% points. Its count includes its share of the bonds, so a formally empty shell has one too.", "Energies are from the Fermi level, and states are counted down to −17 eV. A shell may have gaps between its marks, so its centre is a mean and needn't be a level. Weight in a distant band can pull a mark far out, and the centre too.", "Densities of states are of both spins, and are converged to about 5%, except beside narrow peaks and in dips. Those at the Fermi level are averaged over about 0.1 eV, so beside a steep edge they take in its tail.", "The rest of the states lies in shells that aren't named, such as most elements' outer s, or in no orbital, as between the atoms.", "These states are calculated without spin–orbit coupling, which would split In 5p and Te 5p."], "values": {"filled_shells": {"In 5s": {"electrons_per_atom": 1.1, "centre_eV": -5.69, "lower_mark_eV": -10.6, "upper_mark_eV": -2.9}, "In 5p": {"electrons_per_atom": 1.8, "centre_eV": null, "lower_mark_eV": null, "upper_mark_eV": -1.4}, "Ge 4s": {"electrons_per_atom": 1.7, "centre_eV": -7.48, "lower_mark_eV": -11.9, "upper_mark_eV": -1.4}, "Ge 4p": {"electrons_per_atom": 2.3, "centre_eV": null, "lower_mark_eV": null, "upper_mark_eV": -0.9}, "Te 5s": {"electrons_per_atom": 1.8, "centre_eV": -10.88, "lower_mark_eV": -12.5, "upper_mark_eV": -6.0}, "Te 5p": {"electrons_per_atom": 4.1, "centre_eV": -2.47, "lower_mark_eV": -5.9, "upper_mark_eV": -0.6}}, "states_at_the_fermi_level_per_eV_per_atom": 0.5, "mean_states_per_eV_per_atom_in_ranges_from_the_fermi_level": {"−1.5 to 0 eV": 0.64, "−0.3 to 0 eV": 0.47, "0 to 0.3 eV": 0.22, "0 to 1.5 eV": 0.16}, "shares_at_the_fermi_level_percent": {"Te 5p": 62, "Ge 4p": 19, "Ge 4s": 15, "Te 5s": 2, "the rest": 2}, "states_at_the_fermi_level_per_eV_per_atom_of_its_element": {"In 5s": 0.014, "In 5p": 0.029, "Ge 4s": 0.19, "Ge 4p": 0.24, "Te 5s": 0.015, "Te 5p": 0.57}}, "structure": {"cell": {"a": 9.745, "c": 16.665}, "sites": [["In", "3a", 0, 0, 0], ["Ge", "18f", 0.011, 0.2466, 0.355], ["Te", "6c", 0, 0, 0.2716], ["Te", "18f", 0.0491, 0.7741, 0.0998]], "relaxed_in": "r²SCAN+rVV10", "starting_structure": "a calculated one from the Alexandria database"}, "ground_state": {"method": "r²SCAN+rVV10", "program": "our DFT code", "energy_above_hull_meV_per_atom": 107, "magnetic_order": "none"}, "notes_on_the_results": {"notes": ["Part of In 5p lies far down, among the s bands, which pull its lower mark down to −11.8 eV, and can pull its centre too, which comes out at −5.12 eV, so neither is given as a value.", "Part of Ge 4p lies far down, among the s bands, which pull its lower mark down to −10.3 eV, and can pull its centre too, which comes out at −3.50 eV, so neither is given as a value.", "Within 1.5 eV of the Fermi level the density of states, per eV and atom and averaged over about 0.1 eV, is highest (0.93) at −1.05 eV. Unaveraged, it is under 0.002, as in a gap or a very light band, from about +0.18 to +0.68 eV.", "The remaining notes are on the crystal's structure and ground state.", "The ground state's Fermi level lies about 0.2 eV below a gap of about 0.5 eV, with 1 hole between them for every 15 atoms."]}, "run_times": {"this_property": ["Our DFT code, r²SCAN+rVV10 single point with density of states (15 atoms, 5×5×5 k-mesh, 9×9×9 k-mesh for the density of states): 49 s on 16 vCPUs (AMD EPYC)."]}}